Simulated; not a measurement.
{"formula": "Nb2RuB2", "space_group": "P4/mbm", "property": "orbital make-up of the electronic states", "method": {"name": "r²SCAN, with Löwdin's projections of the states", "program": "our DFT code", "known_error": "In our tests on 61 crystals, our DFT code and VASP agreed within 0.05 eV on a centre and 1 point on a share nine times in ten, but another choice of orbitals often changes a share by 10 to 60% of itself, and typically moves a centre by 0.1 eV, or by 0.3 for an early metal's d and 0.7 for a metal's p."}, "notes": ["Our DFT code projects the states on free atoms' orbitals, made orthogonal by Löwdin's method, and our own script averages over energy, so counts and shares are approximate.", "A shell's centre is the mean energy of the middle 80% of its filled states, over all its element's atoms, and its marks are the means around their 10% and 90% points. Its count includes its share of the bonds, so a formally empty shell has one too.", "Energies are from the Fermi level, and states are counted down to −12 eV, or −17 for Nb 4d and B 2p. A shell may have gaps between its marks, so its centre is a mean and needn't be a level. Weight in a distant band can pull a mark far out, and the centre too.", "Densities of states are of both spins, and are converged to about 5%, except beside narrow peaks and in dips. Those at the Fermi level are averaged over about 0.1 eV, so beside a steep edge they take in its tail.", "The rest of the states lies in shells that aren't named, such as most elements' outer s, or in no orbital, as between the atoms. Most metals' empty p shells aren't projected on, so their neighbours' counts and shares take in part of that weight."], "structure": {"cell": {"a": 5.859, "c": 3.454}, "sites": [["Nb", "4g", 0.1765, 0.6765, 0], ["Ru", "2b", 0, 0, 0.5], ["B", "4h", 0.3865, 0.8865, 0.5]], "relaxed_in": "r²SCAN", "starting_structure": "a calculated one from the Alexandria database"}, "values": {"filled_shells": {"Nb 4d": {"electrons_per_atom": 4.0, "centre_eV": -3.55, "lower_mark_eV": -7.2, "upper_mark_eV": -0.9}, "Ru 4d": {"electrons_per_atom": 7.1, "centre_eV": -3.43, "lower_mark_eV": -5.8, "upper_mark_eV": -1.1}, "B 2p": {"electrons_per_atom": 2.5, "centre_eV": -4.13, "lower_mark_eV": -7.3, "upper_mark_eV": -1.8}}, "states_at_the_fermi_level_per_eV_per_atom": 0.48, "mean_states_per_eV_per_atom_in_ranges_from_the_fermi_level": {"−1.5 to 0 eV": 0.35, "−0.3 to 0 eV": 0.44, "0 to 0.3 eV": 0.55, "0 to 1.5 eV": 0.59}, "shares_at_the_fermi_level_percent": {"Nb 4d": 56, "Ru 4d": 30, "B 2p": 7, "the rest": 6}, "states_at_the_fermi_level_per_eV_per_atom_of_its_element": {"Nb 4d": 0.67, "Ru 4d": 0.72, "B 2p": 0.089}}, "ground_state": {"method": "r²SCAN", "program": "our DFT code", "energy_above_hull_meV_per_atom": 44, "magnetic_order": "none"}, "notes_on_the_results": {"notes": ["Within 1.5 eV of the Fermi level the density of states, per eV and atom and averaged over about 0.1 eV, is highest (0.91) at +0.50 eV. It stays above half of that from −0.03 to +0.93 eV. Within 1.5 eV of the Fermi level it is lowest (0.16) at −0.95 eV."]}, "run_times": {"this_property": ["Our DFT code, r²SCAN single point with density of states (10 atoms, 360 k-points, 2,299-point k-mesh for the density of states): 23 s on 16 vCPUs (Intel Xeon)."]}}